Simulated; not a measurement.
{"title": "Li dissolved in hexagonal NbN", "series": ["Guests in hexagonal NbN, between the sites", "Guests in hexagonal NbN, on the Nb site", "Li in conducting nitrides, between the sites", "Li in conducting nitrides, on a metal's site"], "method": "Plane-wave PAW DFT in our DFT code, in a neutral periodic cell of the ideal crystal, of fixed size, at 0 K, with no zero-point energy or spin–orbit coupling. The learned potential PET-OMat-S 1.0 proposed starting structures, and gives none of the values. r²SCAN relaxed them with quicker settings: a 2×2×2 k-mesh, a smearing of 0.2 eV, coarser grids, larger cores for a host's late metals, and plane waves that fade out around 390 eV. r²SCAN's energies are single points at those structures, on a 6×6×6 mesh (interpolated from a coarser one) with that cutoff at 510 eV and a search for lower electronic and magnetic states, and are extrapolated from a smearing of 0.1 eV to none. PBEsol, RPBE and optB86b-vdW gave single points on the coarse mesh, with spin only where r²SCAN has moments and with those structures stretched to each one's own lattice, and take r²SCAN's correction for the mesh.", "definitions": "A solution energy is that of putting one guest atom in the crystal, and is positive where that costs energy. The guest comes from body-centred cubic Li. A removed host atom goes to a reservoir at either of two limits. Each is where the host meets that pure element (body-centred cubic Nb; N₂ gas) or, if that comes first, where the other element's vacancies cost nothing. Each method has its own limits, which are named as in r²SCAN. These are outer bounds, which ignore antisites, the host's other compounds and any that the guest would form. A relaxation volume is by how much the defect would swell the crystal at a fixed shape (which the bulk modulus also assumes), from the cell's pressure. The strain energy is roughly what that swelling would take off the solution energy, and hasn't been taken off. A route's highest saddle includes the making of any vacancy, and so is its activation energy in equilibrium, along its easiest direction. Routes and sites that aren't listed aren't compared, and may be lower.", "known_errors": "These solution energies haven't been checked against measurements. Interstitials' barriers in compounds haven't been checked against measurements. In compounds, activation energies were on average 51% off the measured ones, and 9 of 10 were too high. That misses our mark for the values. In tests, a final mesh 1.6 times as dense moved 9 solution energies by 0.03 eV on average (0.9% of their size, and 0.06 eV at most). Cells of twice the size moved 15 solution energies by 0.05 eV on average (1.4% of their size, and 0.19 eV at most). VASP in our DFT code's place moved 9 solution energies by 0.01 eV on average (0.3% of their size, and 0.03 eV at most).", "host": {"name": "hexagonal NbN", "structure": "WC type", "space_group": "P-6m2 (187)", "r²SCAN lattice constants, Å": [2.953, 2.953, 2.876], "r²SCAN bulk modulus, GPa": 332, "supercell": "128 sites, at least 11.5 Å from their images", "formation energy, eV per atom": {"r²SCAN": -1.33, "PBEsol": -1.33, "RPBE": -0.95, "optB86b-vdW": -1.34}, "r²SCAN mean Bader charges, e": {"Nb": 1.59, "N": -1.59}, "r²SCAN chemical potentials, in eV from the pure elements'": {"Nb-rich": {"Nb": 0.0, "N": -2.66}, "N-rich": {"Nb": -2.66, "N": 0.0}}}, "sites": {"on the Nb site": {"solution energy, eV": {"against pure Nb": {"r²SCAN": 2.3, "PBEsol": 2.29, "RPBE": 1.98, "optB86b-vdW": 2.27}, "Nb-rich": {"r²SCAN": 2.3, "PBEsol": 2.29, "RPBE": 1.98, "optB86b-vdW": 2.27}, "N-rich": {"r²SCAN": -0.35, "PBEsol": -0.37, "RPBE": 0.07, "optB86b-vdW": -0.4}}, "agreement": "r²SCAN, PBEsol, RPBE and optB86b-vdW put its value against pure Nb from 1.98 to 2.30 eV, a spread of 14% of r²SCAN's value.", "in r²SCAN": {"guest's nearest atoms' distances, Å": {"N": [2.3, 2.3, 2.3, 2.3, 2.3, 2.3], "Nb": [2.79, 2.79, 2.93, 2.93, 2.93, 2.93, 2.94, 2.94]}, "guest's Bader charge, e": 0.87, "guest's Bader volume, Å³": 3.0, "guest's moment, μB": -0.02, "relaxation volume, Å³": -3.1, "those distances in the perfect crystal, Å": {"N": [2.23, 2.23, 2.23, 2.23, 2.23, 2.23], "Nb": [2.88, 2.88]}, "guest's distance from the site, Å": 0.0, "largest move of a host atom, Å": 0.08, "strain energy of the fixed cell, eV": 0.01, "atoms around the guest (x y z from it, Å)": "N 1.53 -0.88 -1.47; N 1.53 -0.88 1.47; N 0.00 1.77 -1.47; N 0.00 1.77 1.47; N -1.53 -0.88 -1.47; N -1.53 -0.88 1.47; Nb 0.00 0.00 -2.79; Nb 0.00 0.00 2.79; Nb 2.93 -0.01 0.00; Nb 1.45 2.55 0.00; Nb 1.48 -2.53 0.00; Nb -1.48 -2.53 0.00; Nb -1.46 2.55 0.00; Nb -2.94 -0.01 0.00"}}, "added, as an interstitial": {"solution energy, eV": {"r²SCAN": 2.58, "PBEsol": 2.66, "RPBE": 2.71, "optB86b-vdW": 2.61}, "agreement": "r²SCAN, PBEsol, RPBE and optB86b-vdW put it from 2.58 to 2.71 eV, a spread of 5% of r²SCAN's value.", "in r²SCAN": {"form": "The guest lies off the sites, 1.7 Å from the nearest.", "guest's nearest atoms' distances, Å": {"N": [1.75, 1.75, 1.75]}, "guest's Bader charge, e": 0.76, "guest's Bader volume, Å³": 1.9, "guest's moment, μB": 0.0, "relaxation volume, Å³": 6.3, "atoms around the guest (x y z from it, Å)": "N 1.52 0.88 0.00; N 0.00 -1.75 0.00; N -1.52 0.88 0.00; Nb 0.00 1.76 1.48; Nb -1.52 -0.88 1.48; Nb 1.52 -0.88 1.48; Nb 0.00 1.76 -1.48; Nb -1.52 -0.88 -1.48; Nb 1.53 -0.88 -1.48; N 1.48 0.86 2.88; N -1.48 0.86 2.88; N 0.00 -1.71 2.88; N 1.48 0.86 -2.89; N -1.48 0.86 -2.89; N 0.00 -1.71 -2.89; N 2.96 -1.71 0.00; N 0.00 3.42 0.00; N -2.96 -1.71 0.00", "strain energy of the fixed cell, eV": 0.03}}}, "compared": {"Nb-rich": {"lowest of these sites": {"r²SCAN": "Nb site", "PBEsol": "Nb site", "RPBE": "Nb site", "optB86b-vdW": "Nb site"}, "each route's highest saddle over the guest on its lowest site, eV": {"as an interstitial": {"r²SCAN": 5.29, "PBEsol": 5.33, "RPBE": 5.45, "optB86b-vdW": 5.23}, "by Nb vacancies": {"r²SCAN": 5.19, "PBEsol": 5.4, "RPBE": 4.5, "optB86b-vdW": 5.35}}, "lowest of these routes": {"r²SCAN": "by Nb vacancies", "PBEsol": "as an interstitial", "RPBE": "by Nb vacancies", "optB86b-vdW": "as an interstitial"}}, "N-rich": {"lowest of these sites": {"r²SCAN": "Nb site", "PBEsol": "Nb site", "RPBE": "Nb site", "optB86b-vdW": "Nb site"}, "each route's highest saddle over the guest on its lowest site, eV": {"as an interstitial": {"r²SCAN": 7.95, "PBEsol": 7.99, "RPBE": 7.36, "optB86b-vdW": 7.9}, "by Nb vacancies": {"r²SCAN": 2.53, "PBEsol": 2.74, "RPBE": 2.59, "optB86b-vdW": 2.68}}, "lowest of these routes": {"r²SCAN": "by Nb vacancies", "PBEsol": "by Nb vacancies", "RPBE": "by Nb vacancies", "optB86b-vdW": "by Nb vacancies"}}}, "run_times": ["r²SCAN relaxation of the perfect supercell, in our DFT code (128 atoms): 78 s on 16 vCPUs (AMD EPYC).", "r²SCAN single points at the full cutoff, on the fine mesh with a search for lower electronic states, and on the coarse mesh, in our DFT code, 4 runs (128 to 129 atoms): 542 to 2,482 s each on 16 vCPUs (AMD EPYC, Intel Xeon).", "single points in PBEsol, RPBE, optB86b-vdW, in our DFT code, 3 runs (128 to 129 atoms): 111 to 4,715 s each on 8 vCPUs (AMD EPYC, Intel Xeon).", "relaxations of a reference crystal or molecule in each functional, in our DFT code, 8 runs (1 to 2 atoms): 4 to 19 s each on 8 vCPUs (AMD EPYC).", "a search for single sites' forms with the learned potential PET-OMat-S 1.0, which only proposes structures (128 atoms): 52 s on 4 vCPUs (Intel Xeon).", "r²SCAN relaxations of one site, in our DFT code (128 atoms): 107 s on 8 vCPUs (Intel Xeon).", "a search for forms and paths with the learned potential PET-OMat-S 1.0, which only proposes structures (129 atoms): 536 s on 8 vCPUs (Intel Xeon).", "a stretch of the search for the lowest path, which is many r²SCAN relaxations and elastic bands, in our DFT code, 2 runs (129 atoms): 1,492 to 1,603 s each on 16 vCPUs (AMD EPYC).", "a search for forms and paths with the learned potential PET-MAD-S 1.6, which only proposes structures (129 atoms): 1,194 s on 8 vCPUs (AMD EPYC)."]}